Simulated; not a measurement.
{"formula": "BaLaAgSe2S", "space_group": "Cmcm", "property": "refractive index and optical absorption", "method": {"name": "r²SCAN+rVV10 by independent particles, moved to HSE06's gap, without excitons, local fields, phonons or spin–orbit coupling", "program": "dft", "known_error": "In our tests on 54 crystals with direct gaps over 1.2 eV, it missed the refractive index measured below the gap by 3% on average, while Abbe numbers were about a quarter too high, and absorption near the edge was often only half the measured."}, "notes": ["r²SCAN+rVV10 misplaces the f levels of La, so the transitions from or to them are unreliable.", "The onsets share the error of HSE06's gap. In our tests on 80 compounds of Cu or Ag, HSE06 missed the measured gap by 0.35 eV on average, and was usually too narrow.", "Coordinates of k are in the reciprocal axes of the conventional cell.", "The remaining notes are on the crystal's structure and ground state.", "r²SCAN+rVV10 puts Cu's and Ag's filled d levels too high, so such a compound's gap is typically 0.6 to 1.1 eV too narrow, and can close."], "caution": "Some of these results are doubtful; see the notes after them.", "values": {"refractive_index_at_long_wavelengths": 2.51, "electronic_permittivity": 6.31, "refractive_index_at_589_nm": 2.69, "refractive_index_at_589_nm_by_polarisation": {"along a": 2.73, "along b": 2.68, "along c": 2.68}, "birefringence_at_long_wavelengths": 0.05, "birefringence_at_589_nm": 0.056, "abbe_number": null, "onset_of_direct_absorption_at_1_per_μm_eV": 2.89, "onset_above_band_gap_eV": 0.58, "onset_of_direct_absorption_at_10_per_μm_eV": 3.52, "direct_absorption_at_589_nm_per_μm": 0, "efficiency_of_an_ideal_solar_cell_0.5_μm_thick_by_direct_absorption_percent": 5.1}, "structure": {"cell": {"a": 4.343, "b": 14.02, "c": 10.804}, "sites": [["Ag", "4c", 0, 0.4732, 0.25], ["Ba", "4c", 0, 0.7399, 0.25], ["La", "4a", 0, 0, 0], ["Se", "8f", 0, 0.3567, 0.0588], ["S", "4c", 0, 0.0755, 0.25]], "relaxed_in": "r²SCAN+rVV10", "starting_structure": "a calculated one from the Open Quantum Materials Database"}, "ground_state": {"method": "r²SCAN+rVV10", "program": "dft", "energy_above_hull_meV_per_atom": 0, "magnetic_order": "none"}, "notes_on_the_results": {"notes": ["Every transition is moved up by 0.46 eV, which makes the least direct gap 2.70 eV, as in HSE06. The band gap in HSE06 is 2.31 eV, and without phonons nothing is absorbed between the two.", "The transition across r²SCAN+rVV10's least direct gap, at a point near k = (0, 0.71, 0), is weak: its Kane energy 2|p|²/m is 0.11 eV, as a mean over polarisations (0.00 along a, 0.00 along b and 0.32 along c). The first transition at that point whose mean Kane energy is 1 eV or more lies 1.06 eV higher.", "Some polarisation reaches 1 per μm at 2.81 eV, and at 3.06 eV all of them do, a spread of 0.25 eV. By axis, it is first reached at 2.81 eV along a, 2.92 eV along b and 3.06 eV along c.", "Up to 10 eV, the mean ε₂, smoothed, has peaks of 9.3 at 4.1 eV, 9.3 at 4.7 eV and 8.3 at 6.1 eV.", "The mean index rises by 0.1712 from 656 to 486 nm, for an Abbe number of 9.9, which doesn't count, since the crystal absorbs at or near those wavelengths.", "Sunlight (AM1.5G) offers 8.8 mA/cm² above the band gap of 2.31 eV, of which a film 500 nm thick on a mirror, with no reflection at its front, absorbs 2.8 by direct transitions. With only the radiative loss of a perfect absorber with that gap, a film's efficiency would be 5.1%. With so indirect a gap a real film also absorbs with a phonon's help, as silicon does, and could be far more efficient.", "Spin–orbit coupling, which is left out, narrows the band gap by 0.07 eV, and may move the onsets by as much."]}, "run_times": {"this_property": ["HSE06 single point with band energies (12 atoms, 48 k-points, bands at 2 k-points): 36 s on 16 vCPUs (AMD EPYC).", "r²SCAN+rVV10 single point with independent-particle optics, 2 runs (12 atoms, 81 k-points): 38 s (1 k-point for the optics, 57 empty bands) and 13 min (93 empty bands) on 4 vCPUs (AMD EPYC).", "Together these used 64 vCPU-minutes."]}}